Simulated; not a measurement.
{"formula": "V2RhPd", "space_group": "P4/mmm", "property": "plasma frequency and Fermi velocity", "method": {"name": "r²SCAN", "program": "The DFT code and BoltzTraP2 26.3.1", "known_error": "In our tests on 28 metals, its plasma frequencies missed the measured ones by 13% in the median and were mostly too high, most of all in the magnets Fe and FeSn, at 1.7 and 2.6 times the measured."}, "notes": ["BoltzTraP2 interpolated the bands from 559 irreducible k-points. The sums over the Fermi surface are at 300 K, without spin–orbit coupling. The plasma frequency is Drude's, unscreened. All electrons are taken to have one mean free path λ, which isn't calculated. Correlations that make electrons heavier are left out.", "These are the figures of the magnetic order that is given, and can change much with that order.", "The remaining notes are on the crystal's structure and ground state.", "r²SCAN can give a metal moments that are too large, or that the real one lacks, and can choose the wrong order."], "structure": {"cell": {"a": 3.827, "c": 3.761}, "sites": [["V", "2e", 0, 0.5, 0.5], ["Rh", "1a", 0, 0, 0], ["Pd", "1c", 0.5, 0.5, 0]], "relaxed_in": "r²SCAN", "starting_structure": "a calculated one from the Alexandria database"}, "values": {"plasma_frequency_eV": 5.46, "rms_fermi_velocity_1e5_m_per_s": 4.41, "resistivity_times_mean_free_path_1e-16_ohm_m2": 8.03, "lowest_plasma_frequency_eV": 4.89, "highest_plasma_frequency_eV": 6.44, "resistivity_times_mean_free_path_along_best_axis_1e-16_ohm_m2": 5.86, "resistivity_times_mean_free_path_along_worst_axis_1e-16_ohm_m2": 9.86}, "ground_state": {"method": "r²SCAN", "program": "dft", "energy_above_hull_meV_per_atom": 70, "magnetic_order": "antiferromagnetic"}, "notes_on_the_results": {"notes": ["The plasma frequency is 4.89 eV in the ab plane and 6.44 along c, with a root mean square of 5.46. On their own k-mesh, these sums have 0.81 states per eV and atom at the Fermi level.", "The resistivity times λ is 9.86 × 10⁻¹⁶ Ω m² in the ab plane and 5.86 along c, with a harmonic mean of 8.03."]}, "run_times": {"this_property": ["r²SCAN single point with band energies, 3 runs (4 atoms, 4,050 k-points, spin-polarised): from 15 s (bands at 225 k-points) to 19 s (bands at 559 k-points) on 16 vCPUs (AMD EPYC), summing to 51 s.", "BoltzTraP2, band interpolation and Boltzmann transport, 2 runs (4 atoms, 12 bands): 13 s (559 irreducible k-points) and 15 s (225 irreducible k-points) on 4 vCPUs (AMD EPYC).", "Together these used 15 vCPU-minutes."]}}